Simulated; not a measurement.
{"property": "binding energies and charge levels of a defect pair", "host": "germanium", "formula": "Ge", "space_group": "Fd-3m", "defect": "In on a site of Ge next to an interstitial Li", "symbol": "In_Ge–Li_i", "method": "The defects' values and the gaps are calculated by DFT, and not measured. The main ones are the hybrid HSE06's, with r²SCAN's beside them where those were obtained. The program is the DFT code, a plane-wave PAW code, at 420 eV, with one mean-value k-point in each supercell. In every functional the cell is held at r²SCAN's lattice, and the host's sites and the distances between them are r²SCAN's. At each charge r²SCAN relaxed many starts in the small cell (sites, bonds made or broken, spins and random moves), and the best of those in the main cell. HSE06 then relaxed the best few at the charges that might be stable, with further starts where a carrier might settle on one atom. In the main cell the lowest states' energies add r²SCAN's change from that k-point to a 2×2×2 mesh. Charged cells have Kumagai and Oba's correction (Phys. Rev. B 89, 195205), by our own code, with the static permittivity. Band edges are the perfect crystal's in the same functional, a hybrid's from a coarse mesh plus r²SCAN's change to a fine one, and they aren't shifted to the measured gap. As a check of the size, r²SCAN's lowest structures were relaxed again in the large cell. There is no spin–orbit coupling, dispersion term or vibrational energy. Each run's spin is collinear and fixed. Open shells with no net spin were tried only on dangling bonds in a covalent crystal, or where some moments had turned over by themselves. Holes on separate anions were mostly tried only with parallel spins, so their net spin is undecided.", "known_error": "Against 60 measured levels of pairs, most of them in Si and none a deep one in an oxide, this method's HSE06 missed by 0.09 eV on average and by at most 0.42, so close levels or spins may be in the wrong order, and 14 of the 60 came out metastable or at or beyond a band's edge. Against 18 measured binding energies HSE06 missed by 0.21 eV on average and by at most 0.74, nearly always binding too strongly. Other functionals' values weren't checked against measurements. Levels in wide-gap oxides and nitrides are probably less sure, since they move with the share of exact exchange. The large cell moved about 95% of r²SCAN's levels and bindings by 0.09 eV or less, though it tends to move a layered host's further. Searching 61 defects again, with three times the random moves, found a lower state in HSE06 for 5 of them, by 0.2 to 0.5 eV, and at 7 of 183 stable charges.", "definitions": "The two parts are nearest neighbours of their kinds of site, and an interstitial lies beside its partner or on an atom beside it. A binding energy is the separate parts' energy less the pair's, so it's positive where they attract. At a fixed charge the parts share it in the cheapest way that their counted states allow, which may leave a hole (h⁺) or an electron (e⁻) to the crystal. At a given Fermi level each has its own stable charge, and electrons come and go at that level. A neutral defect is the lowest of its neutral state and its charged ones with their carriers given to the crystal, at the band's edge or self-trapped. Each charge has the lowest sites, shape and spin that were found for it, so a level may join states on unlike sites. Levels are thermodynamic. Stable charges, structures and unlabelled values are HSE06's. A level at or just beyond an edge is of a localised state, and may lie inside the real gap, above all where HSE06's is too narrow. Another functional's values are for the same charges, from its own valence band, and may lie outside its own gap. They're left out where no such state was obtained in it, or its lowest isn't counted. A state isn't counted if a carrier has over 30% of its weight spread on the far half of the atoms, so shallow, hydrogen-like levels are missing, and such a donor or acceptor shows as charged across the gap. Nor is one in which the host breaks down at an extreme charge, by joining its anions with more holes than the parts bring or by further atoms leaving their sites, though most that have a milder charge's shape do count, as do most pairs with v_O at +2. Such states weren't searched in full. A state's energy is its cell's less the perfect cell's, with its electrons exchanged at the valence band's top and no reservoir for its atoms. Its nearest atoms are in Å from its middle. An atom's moment is the spin in its share of the cell, which can be a neighbour's dangling bond's. A small v is a vacancy.", "notes_with_values_in_HSE06_unless_they_name_another_method": [], "band_gap_eV": {"HSE06": 0.75, "r2SCAN": 0.35}, "binding_energies": {"at_fixed_charge": [{"reaction": "In_Ge(-1) + Li_i(+1) → In_Ge–Li_i(0)", "binding_eV": {"HSE06": 0.38, "r2SCAN": 0.36, "r2SCAN_in_the_large_cell": 0.36}}], "by_fermi_level_in_HSE06": [{"fermi_level": "the valence band's top", "reaction": "In_Ge(-1) + Li_i(+1) → In_Ge–Li_i(0)", "binding_eV": {"HSE06": 0.38}}, {"fermi_level": "mid-gap", "reaction": "In_Ge(-1) + Li_i(+1) → In_Ge–Li_i(0)", "binding_eV": {"HSE06": 0.38}}, {"fermi_level": "the conduction band's bottom", "reaction": "In_Ge(-1) + Li_i(+1) → In_Ge–Li_i(0)", "binding_eV": {"HSE06": 0.38}}], "between_neutral_defects_in_HSE06": {"binding_eV": {"HSE06": 1.13}, "with_their_carriers_in_the_crystal": ["In_Ge(-1)", "Li_i(+1)"]}}, "stable_charges_in_HSE06": [0], "charge_transition_levels": [], "parts_alone": {"In_Ge": {"stable_charges_in_HSE06": [-1], "charge_transition_levels": []}, "Li_i": {"stable_charges_in_HSE06": [1], "charge_transition_levels": []}}, "states": [{"method": "HSE06, with r²SCAN's change to the finer mesh in its energy", "charge": 0, "stable_for_fermi_levels_eV": [0.0, 0.75], "net_spin_μB": 0, "structure": "One In lies on a 4-fold site of Ge, with 4 Ge at 2.52 to 2.61 Å and 1 Li at 2.60 Å. One Li lies between the sites, with 9 Ge at 2.58 to 2.88 Å and 1 In at 2.60 Å. Those two atoms are 2.60 Å apart.", "energy_eV": {"HSE06": -1510.367}, "of_which_Kumagai_Oba_correction_eV": 0, "nearest_atoms": ["In 0.75 -0.75 -0.75", "Li -0.75 0.75 0.75", "Ge 2.20 -2.21 -2.20", "Ge 0.70 2.26 2.26", "Ge -2.26 -0.71 2.26", "Ge -2.26 2.26 -0.71", "Ge 2.11 0.82 0.83", "Ge -0.83 0.82 -2.11", "Ge -0.83 -2.11 0.82", "Ge -0.78 0.77 3.63", "Ge -3.63 0.77 0.77", "Ge -0.77 3.63 0.77"], "next_state_found": {"method": "HSE06, with r²SCAN's change to the finer mesh in its energy", "higher_by_eV": {"HSE06": 0.03}, "net_spin_μB": 0, "structure": "One In lies on a 4-fold site of Ge, with 4 Ge at 2.55 to 2.61 Å and 1 Li at 2.85 Å. One Li lies between the sites, with 9 Ge at 2.53 to 2.90 Å and 1 In at 2.85 Å. Those two atoms are 2.85 Å apart."}}], "search": {"charges_tried": [-2, -1, 0, 1, 2], "r2SCAN_relaxations_in_the_small_cell": 210, "r2SCAN_relaxations_in_the_main_cell": 14, "HSE06_relaxations": 2}, "host_crystal": {"lattice": "relaxed in r²SCAN", "primitive_cell_Å": ["0.0000 2.8377 -2.8377", "-2.8373 -2.8377 0.0000", "0.0000 2.8377 2.8377"], "atoms_Å": ["Ge -2.1280 0.7094 -2.1283", "Ge -0.7093 2.1283 2.1283"], "static_permittivity_in_r2SCAN_xx_yy_zz": [17.6, 17.6, 17.6], "supercells": {"small": {"atoms": 64, "nearest_image_Å": 11.3}, "main": {"atoms": 216, "nearest_image_Å": 17.0, "matrix": [[3, 6, 3], [3, 0, 3], [3, 0, -3]], "k_point": [0.23, -0.23, -0.25]}, "large": {"atoms": 440, "nearest_image_Å": 23.7}}}, "run_times": ["search of many r²SCAN relaxations, four at a time, in the small cell, 9 runs (64 to 65 atoms): 621 to 2,556 s each on 16 vCPUs (AMD EPYC).", "r²SCAN relaxation, in the main cell: 79 s on 32 vCPUs (AMD EPYC).", "r²SCAN relaxation, in the main cell, 14 runs: 6 to 12 s each on one H100.", "HSE06 band edges, in the primitive cell (2 atoms): 10 s on 32 vCPUs (AMD EPYC).", "r²SCAN band edges, in the primitive cell, 2 runs (2 atoms): 6 to 20 s each on 32 vCPUs (AMD EPYC).", "HSE06 relaxation, in the main cell, 3 runs: 16 to 19 s each on one H100.", "r²SCAN single point, in the main cell on 2×2×2 k-points: 239 s on 32 vCPUs (AMD EPYC).", "r²SCAN single point, in the main cell on 2×2×2 k-points, 8 runs: 11 to 20 s each on one H100.", "r²SCAN single point, in the main cell, 2 runs: 5 s each on one H100.", "r²SCAN relaxation, in the large cell, 2 runs: 14 to 16 s each on one H100."]}